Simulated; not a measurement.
{"formula": "TaZn2", "space_group": "P6_3/mmc", "property": "core-level shift in X-ray photoemission", "of": {"line": "Zn 2p", "reference": "zinc, in space group 194"}, "method": {"name": "r²SCAN without spin–orbit coupling, with a core electron lifted to the Fermi level on one atom in a supercell of 36 atoms, and the valence electrons relaxed (ΔSCF). Our own script subtracts the reference crystal's result", "program": "VASP 6.6.1", "known_error": "In our tests on 43 lines of metals it missed the measured shifts by 0.3 eV on average, and Pd's and Pt's in intermetallics were about 0.6 too high."}, "notes": ["The sites of Zn are numbered as the structure lists them, and a value without a site is the mean over its atoms.", "A positive shift is a higher binding energy than the reference's. The initial-state part is from the level's depth in the ground state, and the screening part is positive where the hole is screened less well than in the reference. Satellites, vibrations and surfaces are left out.", "The level's depth is from the crystal's own cell, and the screening part from two runs of the supercell with the same settings, with the hole and without. There the hole's atom is a species of its own, and the others may have softer PAW files.", "The reference was calculated at its measured structure."], "values": {"binding_energy_from_the_fermi_level_eV": 1021.22, "binding_energy_shift_eV": -0.58, "initial_state_part_eV": -0.37, "screening_part_eV": -0.22, "binding_energy_from_the_fermi_level_by_site_eV": {"Zn1": 1021.23, "Zn2": 1021.21}, "binding_energy_shift_by_site_eV": {"Zn1": -0.57, "Zn2": -0.59}, "initial_state_part_by_site_eV": {"Zn1": -0.38, "Zn2": -0.36}, "screening_part_by_site_eV": {"Zn1": -0.18, "Zn2": -0.23}, "counted_from": "the Fermi level", "reference_counted_from": "the Fermi level"}, "structure": {"cell": {"a": 5.01, "c": 8.03}, "sites": [["Ta", "4f", "1/3", "2/3", 0.0679], ["Zn", "2a", 0, 0, 0], ["Zn", "6h", 0.8276, 0.6552, 0.25]], "relaxed_in": "r²SCAN", "starting_structure": "a calculated one from the Materials Project"}, "ground_state": {"method": "r²SCAN", "program": "our DFT code", "energy_above_hull_meV_per_atom": 0, "magnetic_order": "none"}, "run_times": {"this_property": ["VASP, r²SCAN ground state with its core levels, 2 runs: 24 s (2 atoms, 8,750 k-points) and 2.9 min (12 atoms, 600 k-points) on 16 vCPUs (AMD EPYC).", "VASP, r²SCAN ΔSCF core-level binding energy from a ground state and a core-hole run, 3 runs (36 atoms, 4×4×4 k-mesh): 4.3 to 11 min each on 16 vCPUs, summing to 24 min.", "Together these used 7.3 vCPU-hours.", "Its runs, timed or not, include those on its reference."]}}